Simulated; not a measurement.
{"formula": "InGaAs2", "space_group": "I-42d", "property": "point defect", "of": {"defect": "Mg on Ga's site"}, "method": {"name": "HSE06 supercell at one k-point, with the atoms held where r²SCAN+rVV10 left them after a search in PBEsol, and corrected for its size", "program": "VASP 6.6.1, with our DFT code for the band gap and the permittivities, and pydefect 0.10.1 for the correction", "known_error": "Only two deep acceptors' levels were checked, which were 0.06 and 0.13 eV deeper than measured."}, "notes": ["Only the nearest neighbours are listed, so longer bonds may be left out.", "A shallow level's depth isn't the hybrid's own, since the model takes its mass and permittivity from the study in r²SCAN."], "caution": "Some of these results are doubtful; see the notes after them.", "structure": {"cell": {"a": 5.875, "c": 11.654}, "sites": [["In", "4a", 0, 0, 0], ["Ga", "4b", 0, 0, 0.5], ["As", "8d", 0.2757, 0.25, 0.125]], "relaxed_in": "r²SCAN+rVV10", "starting_structure": "a calculated one from the Alexandria database"}, "values": {"host_band_gap_eV": 0.86, "stable_charges": [0, -1], "transition_levels": [{"charges": "0/-1", "above_valence_band_eV": 0.02, "below_conduction_band_eV": 0.84, "kind": "shallow acceptor"}]}, "ground_state": {"method": "r²SCAN+rVV10", "program": "our DFT code", "energy_above_hull_meV_per_atom": 8, "magnetic_order": "none"}, "notes_on_the_results": {"notes": ["Charges from +1 to −1 were calculated, in a supercell of 48 atoms whose images lie 11.0 Å apart. There, at one mean-value k-point, away from Γ, VASP relaxed six defect structures with PBEsol, and then, with r²SCAN+rVV10, the best at each charge that the defect held. A relaxation stops, often at its first step in the second functional, once it is predicted to gain under 4 meV more in the first or 8 meV in the second, and that gain is counted. One that runs out of steps may have up to 50 meV left. The size correction (after Kumagai and Oba) uses a static permittivity of 13.8 to 13.9 by axis, from our DFT code's perturbation theory with r²SCAN. That functional gives this crystal a direct gap of only 0.53 eV, so the permittivity is a rough one, from a coarse k-mesh that avoids the points of high symmetry.", "VASP then ran HSE06 on two of the defect's structures and on the perfect cell, with the atoms held. Those are the states that were stable in r²SCAN or might become so, and the hybrid hasn't tested any other charge. The valence-band top is the perfect cell's highest level, moved by r²SCAN's step from its k-point to the true top, and the gap of 0.9 eV is HSE06's by our DFT code.", "As the Fermi level rises through the gap, the defect's charge goes from 0 to −1. (0/−1) is shallow: no deeper state of its hole was found, and a hydrogen-like model with a calculated band mass of 0.32 free-electron masses binds it by roughly 0.023 eV. No positive state was found to be stable in the gap.", "Counting from the valence-band top, the study from r²SCAN+rVV10's energies, in the same gap, has (0/−1) shallow, about 0.023 eV from the valence-band top by a hydrogen-like model.", "At a charge of −1, it has 4 As at 2.53 Å, where Ga had 4 As at 2.45 Å.", "In HSE06 some of the charge is in a band at a charge of 0, so that state is left out.", "These further numbers aren't settled. A state at a charge of 0 isn't counted, since some of the charge is in a band. If it is counted, then by HSE06's own states, at 0 and −1, (0/−1) lies 0.13 eV above the valence-band top. The energy of so spread a hole depends on the cell. At its one k-point, the perfect crystal's highest filled level lies 0.18 eV below the valence-band top, and the hole gains up to 0.11 eV by exchange with itself.", "The remaining notes are on the crystal's structure and ground state.", "Only estimates put some other structures of this formula higher, so one may still be lower. They rest partly on a stored DFT result in our DFT code's r²SCAN, shifted by a fit to the scale of our DFT code's r²SCAN+rVV10, and partly on a structure that a learned potential relaxed, and DFT didn't.", "At its size, the gap in r²SCAN+rVV10 is typically 20 to 40% too narrow, by our tests, and can be under half the real one."]}, "run_times": {"this_property": ["Our DFT code, r²SCAN single point, 2 runs (8 atoms): 7 s (75 k-points) and 13 s (200 k-points) on 4 vCPUs (AMD EPYC).", "Our DFT code, r²SCAN single point with band energies, 3 runs (8 atoms): from 10 s (5×5×5 k-mesh, bands at 4 k-points) to 21 s (147 k-points, bands at 70 k-points) on 4 vCPUs (AMD EPYC), summing to 42 s.", "Our DFT code, HSE06 single point (8 atoms, 75 k-points): 31 s on 16 vCPUs (AMD EPYC).", "Our DFT code, r²SCAN DFPT permittivity and Born charges with their ground state (8 atoms, 75 k-points): 9.6 min on 4 vCPUs (AMD EPYC).", "Our DFT code, r²SCAN DFPT Γ-point phonons with their ground state (8 atoms, 75 k-points): 8.4 min on 16 vCPUs (AMD EPYC).", "pydefect, finite-size charge corrections, 6 runs: 2 s each on 4 vCPUs (AMD EPYC), summing to 12 s.", "Its runs, timed or not, include those on the perfect crystal, and the semilocal search for the defect's structures."]}}